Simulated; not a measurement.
{"fragment": "CH3CH2CH3", "formula": "C3H8", "face": "HfSi(210)", "about": "Part of a network of reactions for the thermal atomic layer deposition of HfSi on itself. The slab was cut from the crystal at rev-vdW-DF2's lattice (a = 6.878, b = 3.778, c = 5.234 Å), and is 6.0 Å thick, with its lowest 42% of atoms held and Si outermost. In rev-vdW-DF2 it had the lowest surface energy of 39 endings of 9 low-index faces that aren't polar, each in its smallest cell, at chemical potentials midway between those of the film's equilibria with its two neighbouring solids. In rev-vdW-DF2's tests of this slab with Cl, CO and an adatom, a finer k-mesh than the energies' moved an energy of adsorption by up to 0.004 eV (0.2%), a wider cell (where the site was the same) by 0.009 eV (0.5%), and more held layers by 0.07 eV (4.1%), where the percentages are of those energies' mean size.", "method": "Plane-wave PAW DFT. rev-vdW-DF2 made the structures and vibrations, from starts that learned potentials proposed, and r²SCAN+rVV10, optB88-vdW and RPBE are single points on those structures. optB88-vdW is close kin to rev-vdW-DF2, so their agreement shows little, and RPBE has no dispersion, so it binds large fragments too weakly. A star marks what is adsorbed. Each fragment is alone in its cell on a clean face, where a film that grows is crowded and rough. Energies are electronic, with no zero-point energy unless they say so. The slab is Hf24Si24, with its lowest 20 atoms held, in a cell of 1.07 nm² by 22.5 Å, with a dipole correction. Its k-mesh is 2×2 shifted for structures and 3×3 for energies, which are extrapolated from a Gaussian smearing of 0.2 eV. Each energy had a search for lower electronic states. rev-vdW-DF2's also tested for a magnet, and the other methods have spin only where it found one. Free molecules and solids were relaxed in rev-vdW-DF2 too, in cells and meshes of their own, and each method has one cutoff for them and the slab. Atoms count as bonded within 1.22 times the sum of their covalent radii plus 0.1 Å, and hollows of different stacking aren't told apart. Wavenumbers are with the slab held still, so by the reduced mass the stretch of a bond to one of its atoms is too low, by up to about half where that atom is much the lighter.", "search": "The learned potential PET-MAD relaxed 112 starts, which were made by docking it at random sites. It then tried 64 changes to the lowest. Another learned potential relaxed 144 more starts. DFT relaxed 5 of the proposed structures.", "known_errors": ["Against 9 binding energies of H, O and small molecules on Ru, Rh and Ir, derived from measurements, the mean absolute error was 0.33 eV (29% of the mean size) in rev-vdW-DF2, 0.49 (43%) in r²SCAN+rVV10, 0.33 (29%) in optB88-vdW and 0.29 (25%) in RPBE. In rev-vdW-DF2, all of them were too strong. RPBE's error is mostly that of NH₃ and two alkanes, which it binds too weakly or not at all. In rev-vdW-DF2, 7 differences between them of over 0.2 eV (0.61 on average) were 25% off, and 100% had the right sign. So rev-vdW-DF2 missed our pass mark (0.2 eV and 25%, with differences under 50% off and 85% right in sign). Trends between faces are barely tested. No measured case had a halogen, a precursor or a large ligand, or was on Mo or a compound.", "A random 75 early fragments were searched again, about three times as hard and from another seed. In rev-vdW-DF2 that found a state over 0.1 eV lower (3% of a mean formation energy) in 6 of them, by at most 0.8 eV. The larger ones among them had had about 50 to 65 starts on PET-MAD, where later ones have 112."], "adsorption_energy_eV": {"reaction": "CH3CH2CH3(g) → CH3CH2CH3*", "rev-vdW-DF2": -0.5, "r²SCAN+rVV10": -0.55, "optB88-vdW": -0.54, "RPBE": 0.1, "range": "0.65 eV, 154% of their mean size (0.05 eV without RPBE)", "signs": "differ, but only by RPBE's"}, "formation_energy_eV": {"reaction": "3 CH4(g) → CH3CH2CH3* + 2 H2(g)", "rev-vdW-DF2": 0.84, "r²SCAN+rVV10": 0.96, "optB88-vdW": 0.79, "RPBE": 1.7, "range": "0.91 eV, 85% of their mean size (0.17 eV without RPBE)", "signs": "agree"}, "desorption": {"about": "Whole, by detailed balance with an ideal gas, assuming that every collision sticks with no barrier, on 15 sites a nm². It may react sooner. The adsorbate's atoms vibrate harmonically on a rigid slab, with imaginary modes and those under 50 cm⁻¹ raised to that, which understates the entropy of what is loosely bound.", "°C": [200, 300, 400], "rev-vdW-DF2_zero_point_change_on_adsorbing_eV": 0.01, "free_energy_of_adsorption_at_10_Pa_eV": {"rev-vdW-DF2": [0.63, 0.85, 1.07], "r²SCAN+rVV10": [0.57, 0.8, 1.02], "optB88-vdW": [0.58, 0.8, 1.02]}, "log10_rate_constant_per_s": {"rev-vdW-DF2": [10.8, 11.5, 12.0], "r²SCAN+rVV10": [10.2, 11.0, 11.6], "optB88-vdW": [10.3, 11.1, 11.7], "range": [0.6, 0.5, 0.4]}, "unbound_at_this_structure_or_too_weakly_bound_for_a_rate_in": ["RPBE"]}, "in_rev-vdW-DF2": {"bonded": "C to 1 Hf", "bonds_to_the_slab_Å": {"C5–Hf(s)": [2.86]}, "own_bonds_Å": {"C1–C5": 1.53, "C5–C8": 1.53}, "bader_charge_e": -0.06, "bader_charges_e": {"C1": 0.03, "C5": 0.0, "C8": 0.03}, "work_function_eV": {"clean": 4.4, "with_it": 3.98}, "d_band_centre_of_the_bonded_atoms_when_clean_eV": 1.36, "largest_move_of_a_slab_atom_Å": 0.08, "wavenumbers_cm-1": "9 45 63 104 136 139 191 273 375 825 863 879 895 1028 1143 1206 1218 1241 1348 1369 1431 1433 1443 1452 1488 2717 2762 2934 2938 3001 3004 3008 3011", "poses_and_their_eV_above_it_on_the_structures_mesh": [["C to 1 Hf", 0.0], ["no bond to the slab", 0.01]], "structure_Å": "C1 0.00 0.00 3.20; H2 0.26 0.75 3.97; H3 0.84 -0.07 2.50; H4 -0.11 -0.97 3.70; C5 -1.29 0.38 2.49; H6 -1.53 -0.42 1.73; H7 -1.14 1.36 1.97; C8 -2.49 0.51 3.42; H9 -3.41 0.78 2.88; H10 -2.67 -0.44 3.95; H11 -2.30 1.29 4.18; Hf(s) -1.34 0.69 -0.36"}, "run_times": ["a search for a fragment's poses with the learned potential PET-MAD (59 atoms): 359 s on 16 vCPUs (Intel Xeon).", "relaxations with a learned potential, and not DFT (59 atoms): 16 s on one shared H100.", "rev-vdW-DF2 relaxation of a slab, 6 runs (48 to 59 atoms): 69 to 341 s each on 16 vCPUs (AMD EPYC, Intel Xeon).", "rev-vdW-DF2 single point on a slab, with a search for lower electronic states, 4 runs (48 to 59 atoms): 25 to 518 s each on 16 vCPUs (Intel Xeon).", "r²SCAN+rVV10 single point on a slab, with a search for lower electronic states, 2 runs (48 to 59 atoms): 90 to 147 s each on 16 vCPUs (AMD EPYC, Intel Xeon).", "optB88-vdW single point on a slab, with a search for lower electronic states, 2 runs (48 to 59 atoms): 50 to 56 s each on 16 vCPUs (AMD EPYC, Intel Xeon).", "RPBE single point on a slab, with a search for lower electronic states, 2 runs (48 to 59 atoms): 24 to 142 s each on 16 vCPUs (AMD EPYC, Intel Xeon).", "rev-vdW-DF2 force constants of an adsorbate by finite differences in the DFT code, 2 runs (59 atoms): 1,268 to 2,584 s each on 16 vCPUs (Intel Xeon)."]}